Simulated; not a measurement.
{"property": "hyperfine couplings of a paramagnetic defect, as ESR and ENDOR would see them", "host": "rock-salt MgO", "formula": "MgO", "defect": "Ga on a site of Mg next to Sc on a site of Mg", "symbol": "Ga_Mg–Sc_Mg", "charge": 1, "spin_S": "1/2", "method": "Every coupling is calculated by DFT, and not measured, in the plane-wave PAW program VASP 6.6.1 (a patched build), with the tensors as in Szász, Hornos, Marsman and Gali (Phys. Rev. B 88, 075202). Each is under its method's name: the screened hybrid HSE06; DD-PBE0, an unscreened hybrid with a share of 1/ε∞ = 0.333 of exact exchange (with ε∞ from r²SCAN in our DFT code); the meta-GGA r²SCAN; or the GGA PBEsol. With less exact exchange a trapped carrier tends to spread further. The cell has 160 sites, on r²SCAN's lattice from our DFT code, with the Γ point alone, a cutoff of 405 eV and the PAW files Ga_d_GW, Mg_pv, O and Sc_sv. The starting structure and the spin came from an earlier search over sites, shapes and spins, in r²SCAN and HSE06 in our DFT code. HSE06 relaxed it at that spin, aiming at forces under 0.05 eV/Å. Each method was then made self-consistent at that one structure and spin, from HSE06's orbitals. The contact term includes VASP's perturbative term for the core's polarisation at O and Sc, which VASP finds with a GGA's potential in every method. It leaves out the frozen core's polarisation at Ga and Mg. The calculation is scalar-relativistic, with no spin–orbit coupling, and so has no g shift and no orbital term. It has no vibrations either. Nuclear spins, moments and abundances are from EasySpin's table, after Stone (IAEA INDC(NDS)-0658 and 0650).", "lab_check": "For nuclei other than transition-metal guests' own, the method passed its check against 73 measured couplings of 45 centres: HSE06's median error in a coupling's size was 7%, with 65 within 30%. DD-PBE0's was 7%, r²SCAN's 10% and PBEsol's 19%. HSE06's median error in 16 measured quadrupole couplings' sizes was 8%, and 58 of 71 centres had the point group of their source's model. Signs weren't checked, and many of the measured values were read from abstracts or from others' tables. Another 8 measured centres have no finished calculation.", "known_error": "In tests in HSE06 on a few centres, the largest coupling of the atom with the most spin changed by up to 7% in a cell twice as large (5 centres, in SiC, AlN, Si₃N₄ and HfO₂), by up to 3% with a higher cutoff and finer grids (9 centres), and by under 1% when relaxed further (10). In the first two of those tests, weaker couplings changed by up to 11% and 6%. All of those were at the Γ point. For five more centres in smaller cells of InGaZnO₄, In₂O₃ and ZnO, three of them at a mean-value point, the higher cutoff and finer grids changed none by over 4%. In narrower gaps the spin reaches further, and the errors are larger: for Se⁺ in Si, in PBEsol, 512 sites on a mesh changed the nearest Si's coupling by about 20%, and a weaker one by over a factor of two. Each PAW file was tested on a few small radicals or free ions, against all-electron X2C in PySCF in the same functional, with the coupling's operator by our own code. Each isotope below has VASP's error in a for the worst test with s-like spin, and for the worst with pure p or d spin, whose a comes from polarisation alone, where there was such a test. Those errors are percentages of the all-electron HSE06 value, and a positive one lies on the side away from zero. With p or d spin, much of r²SCAN's and PBEsol's difference from HSE06 in a is this error in the core's treatment, so b and the atoms' spins compare the functionals more fairly. The field gradients weren't tested in that way. Quadrupole couplings of B, Zn, Ga, Ge and In may be somewhat off. Searching 61 defects again, with three times the random moves, found a lower state at 7 of their 183 stable charges (4%).", "definitions": "Couplings are for H = S·A·I, with the state's whole spin S, and include the sign of the isotope's magnetic moment. The isotropic part a is the contact term. The axial part b is half of the dipolar principal value of largest size, so an axial tensor has a + 2b along its axis and a − b across it. At g = 2, 28.0 MHz splits a line by 1 mT. Vzz is the electric field gradient's principal value of largest size, and η is |Vxx − Vyy|/|Vzz|. In the methods other than HSE06, b and Vzz are from the principal values whose axes lie nearest to HSE06's. An atom's spin is the net spin, in electrons, of all the space that is nearer to it than to any other atom, so a vacancy's is shared among its neighbours. The parts by angular momentum are those within its PAW sphere, which misses much of a diffuse orbital and can take in some of a neighbour's. Places are in Å from the defect's middle. They and the axes are in the Cartesian frame of the primitive cell below. A small v is a vacancy.", "notes": ["In the search this charge was never the lowest, at any Fermi level in the gap, so it would be seen only out of equilibrium, as after light or irradiation."], "structure_in_HSE06": {"in_words": "One Sc lies on a 6-fold site of Mg, with 6 O at 2.09 to 2.12 Å. One Ga lies on a 6-fold site of Mg, with 6 O at 2.02 to 2.36 Å. Those two atoms are 3.07 Å apart.", "atoms_as_element_x_y_z_spin": ["Sc -1.09 -1.09 0.00 0.00", "Ga 1.09 1.09 0.00 0.41", "O 3.11 1.00 0.00 0.06", "O 1.01 3.11 0.00 0.06", "O -1.10 -1.10 -2.09 0.00", "O -1.10 -1.10 2.09 0.00", "O 1.01 -1.27 0.00 0.10", "O -1.27 1.01 0.00 0.10", "O -1.12 -3.21 0.00 0.00", "O -3.21 -1.12 0.00 0.00", "O 1.00 1.01 2.16 0.08", "O 1.01 1.00 -2.16 0.08", "Mg 3.13 3.13 0.00 0.00"]}, "spin_on_all_atoms_by_element": {"HSE06": {"Ga": 0.41, "Mg": 0.07, "O": 0.52, "Sc": 0.0}, "DD-PBE0": {"Ga": 0.42, "Mg": 0.06, "O": 0.52, "Sc": 0.0}, "r²SCAN": {"Ga": 0.41, "Mg": 0.08, "O": 0.52, "Sc": 0.0}, "PBEsol": {"Ga": 0.34, "Mg": 0.13, "O": 0.53, "Sc": 0.0}}, "isotopes": {"⁶⁹Ga": {"I": "3/2", "γ/2π_MHz/T": 10.248, "Q_barn": 0.171, "natural_abundance_percent": 60.108, "tests_on_radicals": {"with s-like spin": {"all_electron_a_in_HSE06_MHz": 1783, "VASP's_error_percent": {"HSE06": -1, "r²SCAN": -3, "PBEsol": 0}}, "with pure p spin": {"all_electron_a_in_HSE06_MHz": -310, "VASP's_error_percent": {"HSE06": 22, "r²SCAN": 31, "PBEsol": 5}}, "VASP's_error_in_b_in_HSE06_percent": -2}}, "⁴⁵Sc": {"I": "7/2", "γ/2π_MHz/T": 10.359, "Q_barn": -0.22, "natural_abundance_percent": 100.0, "tests_on_radicals": {"with pure d spin": {"all_electron_a_in_HSE06_MHz": -230, "VASP's_error_percent": {"HSE06": 3, "r²SCAN": -24, "PBEsol": 4}}, "with s-like spin": {"all_electron_a_in_HSE06_MHz": 1569, "VASP's_error_percent": {"HSE06": -4, "r²SCAN": 1, "PBEsol": -4}}, "VASP's_error_in_b_in_HSE06_percent": 13}}, "¹⁷O": {"I": "5/2", "γ/2π_MHz/T": -5.774, "Q_barn": -0.0256, "natural_abundance_percent": 0.038, "tests_on_radicals": {"with s-like spin": {"all_electron_a_in_HSE06_MHz": -275, "VASP's_error_percent": {"HSE06": 3, "r²SCAN": 15, "PBEsol": 6}}, "with pure p spin": {"all_electron_a_in_HSE06_MHz": -58.8, "VASP's_error_percent": {"HSE06": 5, "r²SCAN": 69, "PBEsol": 19}}, "VASP's_error_in_b_in_HSE06_percent": 2}}, "²⁵Mg": {"I": "5/2", "γ/2π_MHz/T": -2.608, "Q_barn": 0.199, "natural_abundance_percent": 10.0, "tests_on_radicals": {"with s-like spin": {"all_electron_a_in_HSE06_MHz": -177, "VASP's_error_percent": {"HSE06": 0, "r²SCAN": -6, "PBEsol": 0}}, "VASP's_error_in_b_in_HSE06_percent": 1}}}, "about_the_shells": "No symmetry was imposed on the runs. The approximate point group has those of the crystal's operations that keep the nearby atoms within 0.07 Å (0.2 Å in a flexible network, if its bonds match), and the main spins and their couplings within 15%, in HSE06 or on a mesh if one was run. Spins and tensors are averaged over it, since the supercell and its k-point often have less symmetry than the defect. Where they split like nuclei by more than that, the group found is too low. A shell is the nuclei of one element that lie about as far from the defect's middle and whose principal values match within about 5% of the largest, by symmetry or by chance. Its values are their mean, and its place, neighbours and axis are those of one of them. Only the defect's own atoms, those with the most spin and the most strongly coupled are given, and none that lies nearly as close to the defect's image in the next cell. The values are for one frozen structure, whose spin can be gathered on fewer atoms than ESR finds. A real centre that hops or tunnels between like distortions shows their average, and one on another of the host's sites may differ.", "approximate_point_group": "C2v", "shells": [{"nucleus": "⁶⁹Ga", "count": 1, "role": "the defect's own and the one with the most spin in HSE06", "place_Å": "1.09 1.09 0.00", "neighbours": "4 O at 2.02 to 2.17 Å", "spin_on_each_atom": {"HSE06": 0.408, "DD-PBE0": 0.42, "r²SCAN": 0.406, "PBEsol": 0.342}, "spin_in_its_sphere_in_HSE06": {"s": 0.366, "p": 0.039, "d": -0.003}, "isotropic_a_MHz": {"HSE06": 7632, "DD-PBE0": 7914, "r²SCAN": 7556, "PBEsol": 6414}, "axial_b_MHz": {"HSE06": 21.2, "DD-PBE0": 23.1, "r²SCAN": 21.6, "PBEsol": 14.8}, "principal_values_in_HSE06_MHz": [7674, 7612, 7609], "quadrupole_coupling_eQVzz/h_MHz": {"HSE06": -9.12, "DD-PBE0": -10.4, "r²SCAN": -9.5, "PBEsol": -5.28}, "η_in_HSE06": 0.51}, {"nucleus": "⁴⁵Sc", "count": 1, "role": "the defect's own", "place_Å": "-1.09 -1.09 0.00", "from_the_nearest_atom_with_the_most_spin_Å": 3.07, "neighbours": "6 O at 2.09 to 2.12 Å", "spin_on_each_atom": {"HSE06": 0.001, "DD-PBE0": 0.001, "r²SCAN": 0.0, "PBEsol": 0.002}, "spin_in_its_sphere_in_HSE06": {"p": -0.001, "d": -0.004}, "isotropic_a_MHz": {"HSE06": 5.08, "DD-PBE0": 3.7, "r²SCAN": 1.06, "PBEsol": 10.1}, "core's_part_of_a_in_HSE06_MHz": 0.61, "axial_b_MHz": {"HSE06": 0.57, "DD-PBE0": 0.56, "r²SCAN": 0.44, "PBEsol": 0.51}, "principal_values_in_HSE06_MHz": [6.23, 4.71, 4.31], "axis_of_b_in_HSE06": "0.71 0.71 0.00", "quadrupole_coupling_eQVzz/h_MHz": {"HSE06": -7.42, "DD-PBE0": -7.42, "r²SCAN": -7.69, "PBEsol": -7.59}, "η_in_HSE06": 0.11}, {"nucleus": "¹⁷O", "count": 2, "place_Å": "1.01 -1.27 0.00", "from_the_nearest_atom_with_the_most_spin_Å": 2.36, "neighbours": "4 Mg at 2.02 to 2.14 Å and 1 Sc at 2.10 Å", "spin_on_each_atom": {"HSE06": 0.095, "DD-PBE0": 0.098, "r²SCAN": 0.095, "PBEsol": 0.086}, "spin_in_its_sphere_in_HSE06": {"s": 0.014, "p": 0.063}, "isotropic_a_MHz": {"HSE06": -125, "DD-PBE0": -130, "r²SCAN": -126, "PBEsol": -108}, "core's_part_of_a_in_HSE06_MHz": 8.94, "axial_b_MHz": {"HSE06": -13.2, "DD-PBE0": -13.7, "r²SCAN": -13.3, "PBEsol": -11.3}, "principal_values_in_HSE06_MHz": [-152, -112, -112], "axis_of_b_in_HSE06": "-0.03 1.00 0.00", "quadrupole_coupling_eQVzz/h_MHz": {"HSE06": 0.35, "DD-PBE0": 0.36, "r²SCAN": 0.38, "PBEsol": 0.53}, "η_in_HSE06": 0.62}, {"nucleus": "¹⁷O", "count": 2, "place_Å": "1.01 1.00 -2.16", "from_the_nearest_atom_with_the_most_spin_Å": 2.17, "neighbours": "5 Mg at 2.07 to 2.13 Å and 1 Ga at 2.17 Å", "spin_on_each_atom": {"HSE06": 0.082, "DD-PBE0": 0.083, "r²SCAN": 0.081, "PBEsol": 0.078}, "spin_in_its_sphere_in_HSE06": {"s": 0.013, "p": 0.056}, "isotropic_a_MHz": {"HSE06": -119, "DD-PBE0": -121, "r²SCAN": -119, "PBEsol": -110}, "core's_part_of_a_in_HSE06_MHz": 7.72, "axial_b_MHz": {"HSE06": -11.9, "DD-PBE0": -12.2, "r²SCAN": -11.7, "PBEsol": -10.6}, "principal_values_in_HSE06_MHz": [-143, -107, -107], "axis_of_b_in_HSE06": "-0.07 -0.07 0.99", "quadrupole_coupling_eQVzz/h_MHz": {"HSE06": -1.19, "DD-PBE0": -1.14, "r²SCAN": -1.27, "PBEsol": -1.46}, "η_in_HSE06": 0.07}, {"nucleus": "¹⁷O", "count": 2, "place_Å": "3.11 1.00 0.00", "from_the_nearest_atom_with_the_most_spin_Å": 2.02, "neighbours": "1 Ga at 2.02 Å and 5 Mg at 2.11 to 2.15 Å", "spin_on_each_atom": {"HSE06": 0.057, "DD-PBE0": 0.056, "r²SCAN": 0.055, "PBEsol": 0.057}, "spin_in_its_sphere_in_HSE06": {"s": 0.01, "p": 0.039}, "isotropic_a_MHz": {"HSE06": -87.4, "DD-PBE0": -86.7, "r²SCAN": -86.7, "PBEsol": -88.4}, "core's_part_of_a_in_HSE06_MHz": 5.37, "axial_b_MHz": {"HSE06": -8.63, "DD-PBE0": -8.79, "r²SCAN": -8.34, "PBEsol": -7.95}, "principal_values_in_HSE06_MHz": [-105, -78.8, -78.8], "axis_of_b_in_HSE06": "1.00 0.08 0.00", "quadrupole_coupling_eQVzz/h_MHz": {"HSE06": -1.95, "DD-PBE0": -1.92, "r²SCAN": -1.99, "PBEsol": -2.09}, "η_in_HSE06": 0.06}, {"nucleus": "²⁵Mg", "count": 2, "place_Å": "1.02 -3.29 0.00", "from_the_nearest_atom_with_the_most_spin_Å": 4.38, "neighbours": "6 O at 2.02 to 2.15 Å", "spin_on_each_atom": {"HSE06": 0.009, "DD-PBE0": 0.009, "r²SCAN": 0.009, "PBEsol": 0.01}, "spin_in_its_sphere_in_HSE06": {"s": 0.003, "p": 0.002, "d": 0.001}, "isotropic_a_MHz": {"HSE06": -6.92, "DD-PBE0": -6.47, "r²SCAN": -7.1, "PBEsol": -8.41}, "axial_b_MHz": {"HSE06": -0.37, "DD-PBE0": -0.37, "r²SCAN": -0.38, "PBEsol": -0.32}, "principal_values_in_HSE06_MHz": [-7.66, -6.56, -6.56], "axis_of_b_in_HSE06": "-0.03 1.00 0.00", "quadrupole_coupling_eQVzz/h_MHz": {"HSE06": -5.63, "DD-PBE0": -5.7, "r²SCAN": -5.68, "PBEsol": -4.86}, "η_in_HSE06": 0.22}, {"nucleus": "²⁵Mg", "count": 2, "place_Å": "1.00 0.99 -4.24", "from_the_nearest_atom_with_the_most_spin_Å": 4.24, "neighbours": "6 O at 2.07 to 2.11 Å", "spin_on_each_atom": {"HSE06": 0.009, "DD-PBE0": 0.008, "r²SCAN": 0.009, "PBEsol": 0.01}, "spin_in_its_sphere_in_HSE06": {"s": 0.003, "p": 0.002, "d": 0.001}, "isotropic_a_MHz": {"HSE06": -6.15, "DD-PBE0": -5.63, "r²SCAN": -6.26, "PBEsol": -7.97}, "axial_b_MHz": {"HSE06": -0.33, "DD-PBE0": -0.33, "r²SCAN": -0.35, "PBEsol": -0.29}, "principal_values_in_HSE06_MHz": [-6.81, -5.82, -5.82], "axis_of_b_in_HSE06": "0.02 0.02 1.00", "quadrupole_coupling_eQVzz/h_MHz": {"HSE06": -1.78, "DD-PBE0": -1.84, "r²SCAN": -1.79, "PBEsol": -1.34}, "η_in_HSE06": 0.04}, {"nucleus": "²⁵Mg", "count": 2, "place_Å": "5.22 0.99 0.00", "from_the_nearest_atom_with_the_most_spin_Å": 4.13, "neighbours": "6 O at 2.08 to 2.11 Å", "spin_on_each_atom": {"HSE06": 0.007, "DD-PBE0": 0.006, "r²SCAN": 0.007, "PBEsol": 0.008}, "spin_in_its_sphere_in_HSE06": {"s": 0.002, "p": 0.001}, "isotropic_a_MHz": {"HSE06": -4.48, "DD-PBE0": -4.0, "r²SCAN": -4.57, "PBEsol": -6.29}, "axial_b_MHz": {"HSE06": -0.24, "DD-PBE0": -0.24, "r²SCAN": -0.26, "PBEsol": -0.23}, "principal_values_in_HSE06_MHz": [-4.97, -4.24, -4.24], "axis_of_b_in_HSE06": "1.00 -0.03 0.00", "quadrupole_coupling_eQVzz/h_MHz": {"HSE06": 0.62, "DD-PBE0": 0.59, "r²SCAN": 0.65, "PBEsol": 0.81}}], "agreement_between_methods": {"about": "Each is against HSE06. The overlap is 1 − Σ|s − s′|/Σ(|s| + |s′|) over all atoms, and is 1 where their spins are the same. The counts and the mean are over the shells above that have a principal value of 5 MHz or more in HSE06, and the mean is of the changes' sizes, in the principal value whose axis lies nearest to that of HSE06's largest.", "DD-PBE0": {"overlap_of_the_atoms'_spins": 0.98, "shells_with_the_same_sign_of_a": "7 of 7", "same_strongest_shell": true, "mean_change_in_the_largest_principal_value_percent": 7}, "r²SCAN": {"overlap_of_the_atoms'_spins": 0.99, "shells_with_the_same_sign_of_a": "7 of 7", "same_strongest_shell": true, "mean_change_in_the_largest_principal_value_percent": 11}, "PBEsol": {"overlap_of_the_atoms'_spins": 0.91, "shells_with_the_same_sign_of_a": "7 of 7", "same_strongest_shell": true, "mean_change_in_the_largest_principal_value_percent": 23}}, "host_crystal": {"space_group": "Fm-3m", "primitive_cell_Å": ["2.1019 -2.1019 0.0000", "-2.1019 0.0000 -2.1019", "2.1019 2.1019 0.0000"], "supercell_matrix": [[1, 4, 5], [-1, -2, 3], [3, -2, -1]], "nearest_image_Å": 12.6}, "run_times": ["a rough start in PBEsol or PBEsol+U, an HSE06 relaxation, and the couplings in HSE06 and then in the three other methods, in VASP (160 atoms): 5,514 s on 16 vCPUs (AMD EPYC)."]}